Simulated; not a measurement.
{"formula": "ZnMn3O10", "space_group": "P1", "property": "effective masses", "method": {"name": "r²SCAN+U+rVV10 without spin–orbit coupling or phonons, as the bare bands' conductivity masses, averaged over each edge's carriers at 300 K", "program": "The DFT code and BoltzTraP2 26.3.1", "known_error": "We have no test on magnets or on bands as narrow as its electrons' and holes', whose masses depend strongly on the functional and the U, and whose real carriers often hop as small polarons."}, "notes": ["A carrier's mass is the harmonic mean over directions.", "The distance to the next band is the least at one k-point, among the states within 0.1 eV of the edge.", "A density-of-states mass is that of one band with both spins which would hold as many carriers.", "The moments are held in their order, which a real crystal may have lost at 300 K. Another order, even of nearly the same energy, can halve or double a heavy mass.", "Values are capped at 50 mₑ. A heavier mass is only rough, and the interpolation's noise can make it far too light.", "These masses can depend strongly on the U, and with the same U two codes differed by a quarter in one of our tests. Real carriers in such a crystal may hop as small polarons, which are left out.", "Coordinates of k are in the reciprocal axes of the conventional cell.", "The remaining notes are on the crystal's structure and ground state.", "In our tests on oxides, the gap in r²SCAN with a U missed measured ones by 0.5 eV on average, and was about as often too wide as too narrow.", "r²SCAN+U+rVV10 can choose the wrong magnetic order, or give one to a crystal that really has none."], "caution": "Some of these results are doubtful; see the notes after them.", "structure": {"cell": {"a": 7.561, "b": 7.563, "c": 7.864, "alpha": 66.36, "beta": 84, "gamma": 60.14}, "sites": [["Zn", "1a", 0, 0, 0], ["Zn", "1a", 0.0608, 0.7877, 0.4362], ["Mn", "1a", 0.1732, 0.1779, 0.2187], ["Mn", "1a", 0.3161, 0.4654, 0.218], ["Mn", "1a", 0.4585, 0.7504, 0.2181], ["Mn", "1a", 0.6027, 0.0358, 0.2186], ["Mn", "1a", 0.7449, 0.3222, 0.2169], ["Mn", "1a", 0.8882, 0.6086, 0.2175], ["O", "1a", 0.0656, 0.7022, 0.0722], ["O", "1a", 0.0755, 0.3953, 0.7188], ["O", "1a", 0.1438, 0.3548, 0.3521], ["O", "1a", 0.2205, 0.0148, 0.0738], ["O", "1a", 0.2599, 0.6789, 0.7092], ["O", "1a", 0.3125, 0.6125, 0.3637], ["O", "1a", 0.3465, 0.2893, 0.0866], ["O", "1a", 0.4262, 0.9237, 0.3532], ["O", "1a", 0.4422, 0.5517, 0.7281], ["O", "1a", 0.4865, 0.5808, 0.083], ["O", "1a", 0.574, 0.2075, 0.3518], ["O", "1a", 0.6349, 0.8626, 0.084], ["O", "1a", 0.7151, 0.4965, 0.3494], ["O", "1a", 0.7482, 0.1735, 0.0719], ["O", "1a", 0.8025, 0.0525, 0.7255], ["O", "1a", 0.8138, 0.895, 0.7103], ["O", "1a", 0.8419, 0.7702, 0.3636], ["O", "1a", 0.9176, 0.4325, 0.0829], ["O", "1a", 0.9638, 0.3237, 0.7213], ["O", "1a", 0.9953, 0.0859, 0.3631]], "relaxed_in": "r²SCAN+U+rVV10 (U = 1.7 eV on Mn)", "starting_structure": "a calculated one from the Alexandria database"}, "values": {"electron_mass_mₑ": 6.5, "electron_masses_by_direction_mₑ": {"at 19° from [1−11]": 3.6, "at 9° from [110]": 7.4, "at 6° from [1−1−1]": 23}, "electron_mass_within_layers_mₑ": 8.4, "electron_density_of_states_mass_mₑ": 4.5, "effective_density_of_conduction_states_at_300_K_per_cm3": 2.4e+20, "conduction_bottom_at": "zone-boundary point k = (0, 0.5, 0)", "distance_to_the_next_conduction_band_of_its_spin_eV": 0.22, "distance_to_the_conduction_bottom_of_the_other_spin_eV": 0.33, "hole_mass_mₑ": "over 50", "hole_masses_by_direction_mₑ": {"at 19° from the normal to the ac plane": 50, "at 14° from c": "over 50", "at 14° from a": "over 50"}, "hole_mass_within_layers_mₑ": "over 50", "hole_density_of_states_mass_mₑ": 15, "effective_density_of_valence_states_at_300_K_per_cm3": 1.5e+21, "valence_top_at": "near k = (0.18, 0.45, 0.52)", "distance_to_the_next_valence_band_of_its_spin_eV": 0.0, "distance_to_the_valence_top_of_the_other_spin_eV": 0.34}, "ground_state": {"method": "r²SCAN+U+rVV10", "program": "dft", "energy_above_hull_meV_per_atom": 76, "magnetic_order": "ferrimagnetic", "kind_of_order_is_decided_in_this_method": false}, "notes_on_the_results": {"notes": ["Holes, whose edge lies at a point near k = (0.18, 0.45, 0.52): 49.6 mₑ at 19° from the normal to the ac plane, 59 at 14° from c and 66 at 14° from a, with a harmonic mean of 58. Within the layers the mass runs from 53 mₑ at 15° from b to 66 at 15° from a, with a harmonic mean of 59. Their density-of-states mass, that of one band with both spins which would hold as many carriers as all their valleys do, is 15.2 mₑ. At the edge's own wavevector, the next band of its spin lies 0.05 eV lower. Among the states within 0.1 eV of the edge, that vertical distance falls to zero. The other spin's edge lies about 0.34 eV lower.", "HSE06 puts the valence top near k = (0, 0.33, 0.33), so the holes' masses may differ from these.", "The gap of these bands, 1.95 eV, is well under HSE06's, 3.40, but HSE06 can overstate the gaps of such compounds, so either may be the nearer.", "The remaining notes are on the crystal's structure and ground state.", "The crystal's relaxation moved far from the starting structure.", "The crystal's relaxation began in space group R-3 with 28 atoms in the primitive cell, and didn't keep that symmetry.", "The crystal holds O₂ or O₃ units that are hardly reduced. They gain from oxygen's fitted energy without having reacted, so it looks more stable than it is.", "The magnetic order is undecided, since the lowest states are too close to rank with confidence."]}, "run_times": {"this_property": ["r²SCAN+U+rVV10 single point with band energies, 6 runs (28 atoms, 100 k-points, spin-polarised): from 2.2 min to 5.0 min (both of those: bands at 160 k-points) on 16 vCPUs (Intel Xeon), summing to 22 min.", "r²SCAN+U+rVV10 single point with band energies (28 atoms, 100 k-points, bands at 2 k-points, spin-polarised): 6.1 min on 4 vCPUs (Intel Xeon).", "BoltzTraP2, band interpolation and Boltzmann transport (28 atoms, 15 bands, 353 irreducible k-points): 10 s on 4 vCPUs (AMD EPYC).", "Together these used 6.2 vCPU-hours."]}}